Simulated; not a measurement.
{"material": "amorphous SiO₂/largely crystalline HfO₂ with an oxide layer of 75% Ce and 25% Eu", "family": "dipole layers between amorphous silica and largely crystalline hafnia", "design": {"dopant": "Eu", "codopant": "Ce", "share": 75}, "added_cations_1e14_per_cm2": {"Ce": 5.44, "Eu": 1.81}, "method": "Learned potentials made this structure. NEP89 quenched the two films, and PET-MAD relaxed them, and then, with every mass set to 25 u, melted the middle of the stack at 5000 K, held it at 3200 K for 4.5 ps, cooled it to 1400 K in 9 ps and then to 100 K, and relaxed it. r²SCAN in VASP at 420 eV (PAW, Γ point, dipole correction) then relaxed it for up to 12 steps, towards 0.12 eV/Å. Atoms tagged 0 stayed where the potentials put them, and those tagged 2 moved as one body. A threshold shift is the vacuum step of a blank, which is the same stack with a layer of HfO₂, less this stack's. The learned potential is poor for open 4f shells, so it melted Y in place of Eu, and only the DFT relaxation tells the two apart. There Eu is trivalent, with its 4f electrons held in the core, so their levels are left out of the gap. Our DFT code has no PAW file of Eu, Gd or Yb with 4f in the core, so VASP calculated these cells. The undoped ones are our DFT code's.", "check_against_measurements": "This method missed its check: for six elements, differences between mean shifts were 0.32 V off, where 0.25 was allowed and predicting no change gives 0.44. That supports a large change's direction, and not its size. The other quantities are unchecked. No measured shift was compared for Ce. No measured shift was compared for Eu.", "limits": "There is no silicon channel, gate metal or fixed charge, and the layer was put at the interface by hand. The potentials have no explicit long-range electrostatics. PET-MAD's energies favour large dipoles more than r²SCAN's do, so it probably exaggerates differences between layers. The slab's free faces can set its gap. The melt's height is fixed by an assumed volume for each oxide, which the added thickness mostly repeats.", "note": "This is one small glass. Its step scatters from glass to glass by 0.6 to 1.2 V, depending on the layer, so only the mean of many is a prediction. A state's shares are of its weight inside VASP's PAW spheres, and another division would give other shares.", "zero_of_the_shifts": "The blank only adds HfO₂ to HfO₂, which should shift nothing, yet its vacuum step lies 0.26 ± 0.05 V from that of the stack with no layer, for an unknown cause. So the zero of these shifts is unsure by about that much, and those from the blank were mostly more negative than the measured ones.", "threshold_shift_of_all_cells_V": {"mean": -0.483, "standard_error": 0.062, "cells": 123, "mean_from_the_stack_with_no_layer": -0.203}, "r2SCAN": {"vacuum_step_hafnia_less_silica_eV": -1.147, "slab_gap_eV": 1.56, "highest_filled_state_shares": {"O": 0.94, "Si": 0.0, "Hf": 0.06, "Eu": 0.0, "Ce": 0.0}, "lowest_empty_state_shares": {"O": 0.01, "Si": 0.0, "Hf": 0.0, "Eu": 0.0, "Ce": 0.99}, "threshold_shift_V": -0.714, "largest_force_left_eV_per_angstrom": 0.277, "dopants": {"Ce": {"effective_coordination_number": 4.75, "oxygen_bond_angstrom": 2.226, "share_of_its_oxygens_on_Si": 0.39, "share_of_its_oxygens_on_Hf": 0.61}, "Eu": {"effective_coordination_number": 5.33, "oxygen_bond_angstrom": 2.357, "share_of_its_oxygens_on_Si": 0.0, "share_of_its_oxygens_on_Hf": 0.92}}, "Si_O_Si_bridges": 43, "oxygens_on_one_Si": 10, "O_O_bonds": 0}, "structure_from_the_learned_potentials": {"cell_angstrom": [10.5, 10.5, 29.0], "elements": "O O O O Si O Si O O O O O Si O O Si Si Si O Si Si O O O Si O Si O O Si O O O Si O O O O O Si Si O O Si O O O O O Si Si O O O O O O Si Si O Si O O O Si Si O O Si O O Si O Hf Hf O O O O O O O O O O O O Hf O O Hf Hf O O O Hf Hf O O Hf O Hf Hf O Hf Hf Hf Hf O O Hf O Hf O O O O O O O O O O Hf O O O O Hf Hf Hf Hf O O O O Hf O Hf O O Hf O O Eu O O Ce O O Ce O O Ce Ce Eu O O O O Ce Ce O O O O O", "tags": "01001111001000010100011011110001001000001110110010001011111100011010110121211222221112211222122211121112112111222212111121112122211212222221211111111111111111111111111", "positions_angstrom": [[7.958, 3.794, 7.405], [6.146, 8.478, 9.754], [5.118, 6.359, 5.105], [9.864, 5.05, 5.854], [3.807, 10.431, 10.197], [0.731, 2.99, 9.481], [2.737, 5.671, 11.496], [3.57, 0.163, 15.007], [9.252, 0.925, 7.556], [0.346, 1.408, 5.423], [4.16, 5.788, 12.218], [6.62, 9.999, 7.419], [1.799, 3.466, 8.367], [5.679, 4.941, 7.194], [5.818, 0.955, 5.246], [0.778, 5.572, 13.83], [1.825, 1.175, 6.101], [6.523, 9.636, 10.844], [1.164, 7.209, 6.312], [4.845, 2.131, 5.796], [5.746, 4.946, 5.561], [6.698, 4.318, 9.382], [7.527, 2.681, 12.893], [1.703, 10.051, 6.106], [3.612, 3.04, 10.454], [5.302, 4.347, 20.299], [9.929, 3.278, 10.319], [7.32, 5.327, 11.693], [5.318, 7.782, 7.434], [0.31, 5.913, 6.886], [3.46, 8.271, 5.76], [1.462, 6.004, 12.438], [8.858, 8.914, 8.585], [5.643, 9.071, 8.368], [2.679, 9.307, 10.58], [2.117, 8.838, 8.185], [7.311, 4.863, 5.096], [4.976, 3.59, 5.044], [1.847, 2.175, 7.389], [2.095, 8.552, 6.586], [9.471, 7.542, 9.135], [9.709, 8.658, 12.206], [7.516, 0.106, 9.945], [9.296, 1.217, 5.927], [0.749, 3.965, 14.107], [3.302, 3.626, 8.954], [4.357, 10.012, 8.686], [9.771, 6.56, 7.911], [8.24, 6.845, 9.957], [6.4, 3.652, 7.878], [5.002, 7.804, 5.834], [8.697, 2.614, 5.351], [9.354, 4.722, 10.001], [8.28, 0.032, 5.377], [0.954, 0.269, 12.476], [10.068, 0.071, 10.181], [0.379, 7.832, 9.894], [8.901, 10.495, 8.996], [8.658, 2.106, 11.935], [9.824, 6.3, 13.968], [6.719, 10.214, 5.782], [3.318, 1.574, 5.523], [5.481, 2.404, 7.307], [2.523, 3.996, 11.288], [10.1, 10.163, 11.815], [8.514, 4.124, 5.908], [3.166, 1.44, 10.431], [6.064, 8.851, 5.157], [7.804, 5.251, 10.162], [1.496, 6.208, 15.141], [1.253, 4.799, 7.618], [1.967, 8.126, 9.692], [6.258, 2.625, 22.132], [8.947, 0.822, 17.469], [7.723, 2.622, 23.524], [6.696, 5.918, 14.091], [6.351, 3.1, 15.2], [1.005, 6.125, 22.135], [1.006, 9.63, 22.132], [1.008, 2.628, 22.141], [8.981, 9.638, 21.934], [3.77, 7.879, 23.891], [9.468, 4.825, 16.156], [9.244, 1.811, 15.622], [3.659, 6.006, 18.544], [6.576, 4.37, 23.954], [3.733, 9.639, 21.935], [7.558, 8.021, 17.896], [10.421, 4.523, 20.284], [3.768, 4.377, 23.901], [5.146, 7.873, 22.425], [7.728, 6.122, 23.523], [10.454, 7.686, 20.283], [1.331, 7.878, 23.944], [8.984, 2.626, 21.942], [5.14, 0.875, 22.424], [2.988, 6.166, 16.603], [6.169, 0.075, 14.23], [7.897, 4.193, 19.591], [10.39, 0.878, 22.426], [2.212, 9.062, 19.408], [4.282, 9.733, 19.367], [10.184, 6.866, 16.246], [6.581, 7.873, 23.95], [8.928, 5.966, 19.859], [0.21, 9.638, 19.534], [7.728, 9.627, 23.52], [6.11, 2.621, 19.532], [8.865, 9.475, 18.511], [7.875, 1.663, 19.024], [2.478, 6.125, 23.52], [6.255, 9.624, 22.135], [2.476, 2.626, 23.529], [9.015, 4.377, 23.898], [9.205, 6.693, 18.071], [1.324, 0.875, 23.953], [10.106, 2.6, 17.949], [4.642, 7.852, 20.268], [5.79, 9.036, 18.124], [6.3, 6.261, 17.666], [9.015, 0.874, 23.899], [7.306, 7.158, 19.817], [3.706, 2.954, 13.843], [9.452, 2.791, 19.805], [6.572, 0.875, 23.95], [8.88, 0.612, 12.497], [3.766, 0.878, 23.897], [1.327, 4.379, 23.956], [10.393, 7.878, 22.422], [5.46, 6.168, 19.467], [7.411, 1.511, 14.704], [10.392, 4.375, 22.43], [3.715, 0.072, 17.631], [8.982, 6.128, 21.938], [9.02, 7.879, 23.891], [3.735, 6.123, 21.938], [2.477, 9.63, 23.519], [3.733, 2.63, 21.943], [5.14, 4.372, 22.429], [5.299, 2.89, 17.834], [6.257, 6.121, 22.139], [0.302, 3.297, 16.124], [7.26, 0.386, 16.497], [1.279, 6.779, 17.675], [2.094, 6.871, 19.789], [0.322, 8.708, 15.71], [8.573, 2.334, 10.298], [1.878, 2.045, 13.26], [10.358, 0.949, 20.305], [2.126, 4.026, 16.753], [8.138, 7.27, 12.927], [5.027, 3.203, 11.146], [5.161, 0.904, 20.18], [1.922, 9.865, 16.278], [5.612, 4.339, 12.949], [7.134, 5.146, 16.038], [0.444, 0.085, 17.767], [10.149, 2.912, 11.926], [3.561, 8.072, 16.172], [7.008, 8.87, 12.155], [5.206, 9.706, 15.877], [3.964, 2.934, 16.09], [2.63, 6.677, 10.174], [5.122, 10.42, 11.155], [1.515, 1.742, 15.353], [8.113, 7.528, 15.978], [4.47, 4.974, 15.8]]}, "structure_after_r2SCAN": {"cell_angstrom": [10.5, 10.5, 29.0], "elements": "O O O O Si O Si O O O O O Si O O Si Si Si O Si Si O O O Si O Si O O Si O O O Si O O O O O Si Si O O Si O O O O O Si Si O O O O O O Si Si O Si O O O Si Si O O Si O O Si O Hf Hf O O O O O O O O O O O O Hf O O Hf Hf O O O Hf Hf O O Hf O Hf Hf O Hf Hf Hf Hf O O Hf O Hf O O O O O O O O O O Hf O O O O Hf Hf Hf Hf O O O O Hf O Hf O O Hf O O Eu O O Ce O O Ce O O Ce Ce Eu O O O O Ce Ce O O O O O", "tags": "01001111001000010100011011110001001000001110110010001011111100011010110121211222221112211222122211121112112111222212111121112122211212222221211111111111111111111111111", "positions_angstrom": [[7.958, 3.794, 7.405], [6.144, 8.534, 9.784], [5.118, 6.359, 5.105], [9.864, 5.05, 5.854], [3.77, 10.481, 10.17], [0.732, 3.025, 9.493], [2.74, 5.758, 11.445], [3.045, 0.304, 14.525], [9.252, 0.925, 7.556], [0.346, 1.408, 5.423], [4.131, 5.91, 12.229], [6.62, 9.999, 7.419], [1.799, 3.466, 8.367], [5.679, 4.941, 7.194], [5.818, 0.955, 5.246], [0.751, 5.821, 13.722], [1.825, 1.175, 6.101], [6.494, 9.74, 10.836], [1.164, 7.209, 6.312], [4.845, 2.131, 5.796], [5.746, 4.946, 5.561], [6.7, 4.326, 9.384], [7.527, 2.809, 12.871], [1.703, 10.051, 6.106], [3.596, 3.092, 10.456], [5.214, 5.132, 20.11], [9.945, 3.345, 10.343], [7.282, 5.411, 11.7], [5.318, 7.782, 7.434], [0.31, 5.913, 6.886], [3.46, 8.271, 5.76], [1.438, 6.174, 12.316], [8.858, 8.914, 8.585], [5.643, 9.071, 8.368], [2.646, 9.358, 10.571], [2.117, 8.838, 8.185], [7.311, 4.863, 5.096], [4.976, 3.59, 5.044], [1.847, 2.175, 7.389], [2.095, 8.552, 6.586], [9.468, 7.542, 9.135], [9.635, 8.739, 12.128], [7.513, 0.158, 9.917], [9.296, 1.217, 5.927], [0.761, 4.238, 14.065], [3.307, 3.645, 8.94], [4.357, 10.012, 8.686], [9.771, 6.56, 7.911], [8.201, 6.874, 9.926], [6.4, 3.652, 7.878], [5.002, 7.804, 5.834], [8.697, 2.614, 5.351], [9.354, 4.788, 10.044], [8.28, 0.032, 5.377], [0.909, 0.359, 12.456], [10.063, 0.122, 10.152], [0.38, 7.834, 9.892], [8.896, 10.504, 8.976], [8.667, 2.196, 11.938], [9.767, 6.492, 13.839], [6.719, 10.214, 5.782], [3.318, 1.574, 5.523], [5.481, 2.404, 7.307], [2.529, 4.089, 11.268], [10.064, 10.243, 11.785], [8.514, 4.124, 5.908], [3.132, 1.493, 10.421], [6.064, 8.851, 5.157], [7.782, 5.286, 10.174], [1.416, 6.613, 14.982], [1.253, 4.799, 7.618], [1.962, 8.153, 9.686], [6.061, 3.377, 21.911], [8.8, 1.348, 17.429], [7.526, 3.374, 23.303], [6.642, 6.029, 14.079], [6.258, 3.354, 15.166], [0.808, 6.877, 21.914], [0.809, 10.381, 21.91], [0.811, 3.38, 21.92], [8.784, 10.39, 21.713], [3.572, 8.631, 23.67], [9.41, 5.273, 16.146], [9.076, 2.337, 15.594], [3.562, 6.608, 18.388], [6.378, 5.122, 23.733], [3.535, 10.391, 21.714], [7.462, 8.761, 17.507], [10.244, 5.264, 20.086], [3.571, 5.129, 23.68], [4.948, 8.625, 22.204], [7.531, 6.874, 23.302], [10.311, 8.394, 20.09], [1.134, 8.63, 23.722], [8.787, 3.378, 21.721], [4.942, 1.627, 22.203], [2.826, 6.57, 16.494], [5.813, 0.652, 14.154], [7.779, 4.939, 19.3], [10.192, 1.63, 22.205], [2.096, 9.814, 19.096], [4.179, 10.464, 19.052], [10.046, 7.288, 16.033], [6.384, 8.625, 23.729], [8.802, 6.748, 19.63], [0.068, 10.33, 19.44], [7.531, 10.378, 23.299], [6.031, 3.382, 19.438], [8.706, 10.092, 18.502], [7.725, 2.367, 18.863], [2.281, 6.877, 23.299], [6.058, 10.376, 21.914], [2.279, 3.378, 23.308], [8.818, 5.129, 23.677], [9.063, 7.434, 17.823], [1.127, 1.627, 23.732], [10.043, 3.124, 17.852], [4.457, 8.595, 20.03], [5.597, 9.652, 17.867], [6.164, 7.032, 17.41], [8.818, 1.626, 23.678], [7.183, 7.904, 19.535], [3.689, 3.17, 13.955], [9.314, 3.525, 19.602], [6.375, 1.627, 23.728], [8.857, 0.697, 12.486], [3.569, 1.63, 23.676], [1.13, 5.131, 23.734], [10.196, 8.63, 22.201], [5.372, 6.95, 19.236], [7.324, 1.813, 14.666], [10.195, 5.126, 22.208], [3.674, 0.788, 17.228], [8.785, 6.88, 21.717], [8.823, 8.631, 23.67], [3.538, 6.875, 21.717], [2.28, 10.382, 23.298], [3.536, 3.382, 21.722], [4.943, 5.123, 22.208], [5.412, 3.724, 17.682], [6.059, 6.873, 21.918], [0.201, 3.727, 16.029], [7.413, 0.393, 16.277], [1.159, 7.337, 17.474], [2.037, 7.571, 19.656], [0.112, 9.168, 15.5], [8.584, 2.403, 10.305], [1.971, 2.002, 13.37], [10.183, 1.668, 20.115], [2.009, 4.5, 16.714], [8.034, 7.416, 12.936], [4.995, 3.251, 11.182], [4.992, 1.641, 19.918], [1.677, 10.24, 16.211], [5.576, 4.463, 12.956], [6.989, 5.418, 16.16], [0.225, 0.639, 17.615], [10.153, 2.994, 11.955], [3.409, 8.485, 16.049], [6.923, 9.077, 12.226], [4.872, 10.018, 15.54], [3.831, 3.357, 16.155], [2.68, 6.72, 10.098], [5.086, 10.516, 11.119], [1.406, 2.074, 15.455], [8.043, 7.963, 15.637], [4.333, 5.373, 15.737]]}, "run_times": ["melt and quench of 2 cells with the learned potential PET-MAD, 64 runs (167 atoms): 2,068 to 5,262 s each on 4 vCPUs (AMD EPYC, Intel Xeon).", "r²SCAN relaxation in VASP, 128 runs (167 atoms): 1,281 to 13,931 s each on 16 vCPUs (AMD EPYC, Intel Xeon).", "HSE06 single point in VASP, 4 runs (167 atoms): 1,666 to 3,541 s each on 16 vCPUs (AMD EPYC, Intel Xeon)."]}